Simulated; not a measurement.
{"formula": "Sc4SbTe2Se", "space_group": "P2/m", "property": "relaxed structure and formation energy", "method": {"name": "r²SCAN", "program": "dft", "known_error": "On compounds other than oxides and halides in our tests, it missed measured formation enthalpies by 0.06 eV per atom and volumes by 1.6% on average. Its competing phases and elements may have used any of our builds. Put on one zero, their energies agreed within 0.13 meV per atom in nine of ten, but about one magnetic run in fifty ended in another state."}, "notes": ["A learned potential took the relaxation's first steps, and DFT finished it. No distortion of lower symmetry was looked for, except any that an order of spins or orbitals brings, so the crystal may be unstable against one.", "The values with spin–orbit coupling rest on a further run, with no atom moved. All the others leave it out.", "The hull is built from a list of measured and predicted phases of these elements, in the same method. Most of those were relaxed by a learned potential and then loosely by DFT, which in a few left the potential's cell as it was.", "In our tests the cohesive energies of 22 transition metals missed by 0.4 eV per atom on average, and a compound carries its elements' errors in proportion.", "The states at the Fermi level are averaged over about 0.1 eV.", "A label such as Sc1 counts that element's sites, in the structure's order.", "Our list of phases has no other structure of this formula, so none was compared."], "values": {"formation_energy_eV_per_atom": -1.381, "energy_above_hull_meV_per_atom": 60, "cohesive_energy_eV_per_atom": 4.6, "band_gap_eV": 0.0, "states_at_fermi_level_per_eV_per_atom": 0.56, "unenhanced_sommerfeld_coefficient_mJ_per_K2_per_mol_of_atoms": 1.31, "density_g_per_cm3": 5.45, "volume_Å3_per_atom": 24.23, "magnetic_order": "none", "formation_energy_with_spin_orbit_eV_per_atom": -1.376, "band_gap_with_spin_orbit_eV": 0.0, "states_at_fermi_level_with_spin_orbit_per_eV_per_atom": 0.56, "dimensions_of_bonding": 3, "is_polar": false, "nearest_neighbours_Å": {"Sc–Se": 2.73, "Sc–Sb": 2.85, "Sc–Te": 2.95}, "neighbours": {"Sc1": "2 Se at 2.74 Å, 1 Sb at 2.86 Å, 3 Te (1 at 2.95 and 2 at 3.05 Å) and 1 Sc at 3.68 Å", "Sc2": "1 Se at 2.73 Å, 2 Sb at 2.85 Å and 3 Te (2 at 2.95 and 1 at 3.06 Å) [ScSeTe₃, with angles of 86, 87, 93 and 177°]", "Sb": "6 Sc (4 at 2.85 and 2 at 2.86 Å) [octahedron, angles 84 to 96°]", "Te1": "6 Sc (4 at 3.05 and 2 at 3.06 Å)", "Te2": "6 Sc at 2.95 Å", "Se": "6 Sc (2 at 2.73 and 4 at 2.74 Å)"}, "lowest_mixture_of_other_formulas": [{"formula": "Sc2SbTe", "space_group": "P6_3/mmc", "share_of_atoms": 0.5, "formation_energy_eV_per_atom": -1.27, "structure_is_by_analogy": true}, {"formula": "Sc2TeSe", "space_group": "P6_3/mmc", "share_of_atoms": 0.5, "formation_energy_eV_per_atom": -1.611, "structure_is_by_analogy": true}], "energy_above_that_mixture_meV_per_atom": 60}, "structure": {"cell": {"a": 7.073, "b": 4.074, "c": 7.126, "beta": 109.24}, "sites": [["Sc", "2m", 0.2727, 0, 0.7804], ["Sc", "2n", 0.2561, 0.5, 0.2281], ["Sb", "1a", 0, 0, 0], ["Te", "1f", 0, 0.5, 0.5], ["Te", "1g", 0.5, 0, 0.5], ["Se", "1e", 0.5, 0.5, 0]], "relaxed_in": "r²SCAN", "before_relaxation": {"source": "a calculated one from the Alexandria database", "space_group": "P2/m", "cell": {"a": 7.085, "b": 4.075, "c": 7.141, "beta": 109.19}, "sites": [["Sc", "2m", 0.2734, 0, 0.7801], ["Sc", "2n", 0.2574, 0.5, 0.2286], ["Sb", "1a", 0, 0, 0], ["Te", "1f", 0, 0.5, 0.5], ["Te", "1g", 0.5, 0, 0.5], ["Se", "1e", 0.5, 0.5, 0]]}}, "notes_on_the_results": {"notes": ["Through its 3 Te and 2 Se, Sc1 shares edges with 8 Sc, and corners with 9 Sc (Sc–Se/Te–Sc 88 to 180°). Through its 3 Te and 1 Se, Sc2 shares edges with 5 Sc, and corners with 10 Sc (Sc–Se/Te–Sc 87 to 180°). That count leaves out Sb.", "The formation energy is relative to hcp Sc (ferromagnetic in r²SCAN, unlike the real metal; the moments lower that metal by about 40 meV per Sc atom), rhombohedral Sb, trigonal Te and trigonal Se.", "No lower state came from starting with parallel or opposed spins."]}, "run_times": {"relaxation_and_ground_state": ["The learned potential PET-MAD, first guess at the structure, which DFT may not use (8 atoms): 11 s on 4 vCPUs (AMD EPYC).", "r²SCAN single point, 9 runs (8 atoms): from 15 s (168 k-points, light settings) to 40 s (168 k-points, spin-polarised, light settings) on 4 vCPUs (AMD EPYC), summing to 3.9 min.", "r²SCAN single point, 3 runs: from 10 s (8 atoms, 432 k-points) to 14 s (16 atoms, 84 k-points, spin-polarised, light settings) on 16 vCPUs (AMD EPYC), summing to 37 s.", "r²SCAN relaxation (8 atoms, 224 k-points, 5 steps): 14 s on 16 vCPUs (AMD EPYC).", "r²SCAN single point with band energies (8 atoms, 240 k-points, bands at 324 k-points): 21 s on 16 vCPUs (AMD EPYC).", "r²SCAN single point with density of states (8 atoms, 96 k-points, 768-point k-mesh for the density of states): 13 s on 16 vCPUs (AMD EPYC).", "r²SCAN+SOC single point with density of states (8 atoms, 96 k-points, 768-point k-mesh for the density of states): 37 s on 16 vCPUs (AMD EPYC).", "Together these used 49 vCPU-minutes."]}}